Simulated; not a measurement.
{"material": "amorphous La₀.₈Hf₀.₂O₁.₆ on 4H-SiC", "family": "amorphous insulators on GaN and silicon carbide", "design": {"channel": "4H-SiC", "host": "La", "guest": "Hf", "share": 0.2, "nitrogen": 0}, "what": "one periodic stack of amorphous La₀.₈Hf₀.₂O₁.₆ and 4H-SiC(0001), with two interfaces", "formula": "Hf7La28C120H24O68Si120", "method": "Quenched from the melt with the learned potential PET-MAD, and partly relaxed in r²SCAN with the channel's inner planes held. The barriers use this stack's line-up, HSE06 edges for the channel, and dielectric-dependent PBE0 edges for the vibrating glass. The channel is two mirrored halves, whose backs are capped with hydrogen and face each other across a gap.", "check_against_measurements": {"summary": "Barriers for holes were compared with 18 photoemission values from three groups, mostly of simple oxides on GaN. A change of insulator within one group's values was 0.63 eV off, against 1.03 eV for predicting no change, but among the metal oxides alone it was hardly better than predicting no change. Barriers for electrons failed the same check (1.6 eV off, no better than no change), and oxynitrides, the interface's own dipole and the other properties are unchecked.", "properties": {"barrier for holes": {"bar": "missed, with an error in a change of 0.63 eV, where 0.5 was allowed and predicting no change gives 1.03", "least_change_taken_as_resolved": "0.65 eV"}}, "failed": {"barrier for electrons": "an error in a change of 1.63 eV, against a bar of 0.50 and 1.60 for predicting no change"}}, "known_limit": "Against 12 measured cases on GaN and SiC, ten of this method's conduction edges were within about 0.8 eV, as often high as low. MgO's was about 3 eV too low, and that of an oxide of Al and Ti 1.5 eV too high. So a change in the barrier for electrons between insulators was no better than predicting none.", "caveats": ["By our own rule, a cell is partly crystallised if its cations' strongest Bragg peak is over half a perfect crystal's. Glassy ones have 0.15 to 0.4 of it, and some lie between.", "The hybrid's gaps of these glasses can miss those of real films by about 2 eV either way. Silica's is 9.9 eV against a measured 8.9 (Afanas'ev and Stesmans, 2000), and MgO's barriers on GaN are 2.3 eV for holes and 0.1 for electrons, against a measured 1.2 and 2.8 (Supardan and colleagues, 2019)."], "quench_ps": 14.1, "partly_crystallised": false, "strongest_bragg_peak_of_the_cations": 0.334, "barriers_ev": {"electrons": 0.225, "holes": 2.005}, "r2scan_gap_at_one_k_point_ev": 1.414, "largest_force_left_ev_angstrom": 0.347, "structure_from_learned_potential": {"lattice_angstrom": [[9.228, 5.328, 0.0], [-9.228, 5.328, 0.0], [0.0, 0.0, 46.455]], "sites_fractional": [["Si", 0.9977, 0.4982, 0.5906], ["Si", 0.1658, 0.8351, 0.5922], ["Si", 0.9998, 0.9999, 0.591], ["Si", 0.1662, 0.331, 0.5894], ["Si", 0.3329, 0.6624, 0.5896], ["Si", 0.3327, 0.1645, 0.5906], ["Si", 0.5001, 0.4998, 0.5848], ["Si", 0.6615, 0.8298, 0.5901], ["Si", 0.4974, 0.9958, 0.5904], ["Si", 0.6677, 0.3348, 0.5909], ["Si", 0.8326, 0.6696, 0.5896], ["Si", 0.8329, 0.1657, 0.5921], ["C", 0.1657, 0.667, 0.5776], ["C", 0.3323, 0.9989, 0.5768], ["C", 0.1666, 0.1648, 0.5765], ["C", 0.3312, 0.4969, 0.5749], ["C", 0.4976, 0.8309, 0.5758], ["C", 0.4995, 0.3303, 0.5763], ["C", 0.6661, 0.6674, 0.5752], ["C", 0.832, 0.9988, 0.5774], ["C", 0.6664, 0.1661, 0.5776], ["C", 0.8323, 0.5006, 0.5765], ["C", 0.001, 0.8349, 0.5767], ["C", 0.9986, 0.3314, 0.5768], ["Si", 0.1663, 0.6673, 0.5365], ["Si", 0.3327, 0.9994, 0.5362], ["Si", 0.1664, 0.1658, 0.5359], ["Si", 0.3329, 0.4995, 0.5348], ["Si", 0.4995, 0.8332, 0.5357], ["Si", 0.4999, 0.3325, 0.5355], ["Si", 0.6667, 0.6671, 0.535], ["Si", 0.8332, 0.0002, 0.5364], ["Si", 0.667, 0.1666, 0.5365], ["Si", 0.8333, 0.4999, 0.536], ["Si", 0.0007, 0.8339, 0.5361], ["Si", 0.9992, 0.3326, 0.5362], ["C", 0.1667, 0.5, 0.5223], ["C", 0.3333, 0.8333, 0.5223], ["C", 0.1667, 1.0, 0.5223], ["C", 0.3333, 0.3333, 0.5223], ["C", 0.5, 0.6667, 0.5223], ["C", 0.5, 0.1667, 0.5223], ["C", 0.6667, 0.5, 0.5223], ["C", 0.8333, 0.8333, 0.5223], ["C", 0.6667, 1.0, 0.5223], ["C", 0.8333, 0.3333, 0.5223], ["C", 0.0, 0.6667, 0.5223], ["C", 0.0, 0.1667, 0.5223], ["Si", 0.1667, 0.5, 0.4815], ["Si", 0.3333, 0.8333, 0.4815], ["Si", 0.1667, 1.0, 0.4815], ["Si", 0.3333, 0.3333, 0.4815], ["Si", 0.5, 0.6667, 0.4815], ["Si", 0.5, 0.1667, 0.4815], ["Si", 0.6667, 0.5, 0.4815], ["Si", 0.8333, 0.8333, 0.4815], ["Si", 0.6667, 1.0, 0.4815], ["Si", 0.8333, 0.3333, 0.4815], ["Si", 0.0, 0.6667, 0.4815], ["Si", 0.0, 0.1667, 0.4815], ["C", 0.1667, 0.6667, 0.4679], ["C", 0.3333, 0.0, 0.4679], ["C", 0.1667, 0.1667, 0.4679], ["C", 0.3333, 0.5, 0.4679], ["C", 0.5, 0.8333, 0.4679], ["C", 0.5, 0.3333, 0.4679], ["C", 0.6667, 0.6667, 0.4679], ["C", 0.8333, 0.0, 0.4679], ["C", 0.6667, 0.1667, 0.4679], ["C", 0.8333, 0.5, 0.4679], ["C", 0.0, 0.8333, 0.4679], ["C", 0.0, 0.3333, 0.4679], ["Si", 0.1667, 0.6667, 0.4273], ["Si", 0.3333, 0.0, 0.4273], ["Si", 0.1667, 0.1667, 0.4273], ["Si", 0.3333, 0.5, 0.4273], ["Si", 0.5, 0.8333, 0.4273], ["Si", 0.5, 0.3333, 0.4273], ["Si", 0.6667, 0.6667, 0.4273], ["Si", 0.8333, 0.0, 0.4273], ["Si", 0.6667, 0.1667, 0.4273], ["Si", 0.8333, 0.5, 0.4273], ["Si", 0.0, 0.8333, 0.4273], ["Si", 0.0, 0.3333, 0.4273], ["C", 1.0, 0.5, 0.4139], ["C", 0.1667, 0.8333, 0.4139], ["C", 0.0, 0.0, 0.4139], ["C", 0.1667, 0.3333, 0.4139], ["C", 0.3333, 0.6667, 0.4139], ["C", 0.3333, 0.1667, 0.4139], ["C", 0.5, 0.5, 0.4139], ["C", 0.6667, 0.8333, 0.4139], ["C", 0.5, 1.0, 0.4139], ["C", 0.6667, 0.3333, 0.4139], ["C", 0.8333, 0.6667, 0.4139], ["C", 0.8333, 0.1667, 0.4139], ["Si", 1.0, 0.5, 0.3731], ["Si", 0.1667, 0.8333, 0.3731], ["Si", 0.0, 0.0, 0.3731], ["Si", 0.1667, 0.3333, 0.3731], ["Si", 0.3333, 0.6667, 0.3731], ["Si", 0.3333, 0.1667, 0.3731], ["Si", 0.5, 0.5, 0.3731], ["Si", 0.6667, 0.8333, 0.3731], ["Si", 0.5, 1.0, 0.3731], ["Si", 0.6667, 0.3333, 0.3731], ["Si", 0.8333, 0.6667, 0.3731], ["Si", 0.8333, 0.1667, 0.3731], ["C", 0.1667, 0.6667, 0.3595], ["C", 0.3333, 0.0, 0.3595], ["C", 0.1667, 0.1667, 0.3595], ["C", 0.3333, 0.5, 0.3595], ["C", 0.5, 0.8333, 0.3595], ["C", 0.5, 0.3333, 0.3595], ["C", 0.6667, 0.6667, 0.3595], ["C", 0.8333, 0.0, 0.3595], ["C", 0.6667, 0.1667, 0.3595], ["C", 0.8333, 0.5, 0.3595], ["C", 0.0, 0.8333, 0.3595], ["C", 0.0, 0.3333, 0.3595], ["H", 0.1667, 0.6667, 0.3365], ["H", 0.3333, 0.0, 0.3365], ["H", 0.1667, 0.1667, 0.3365], ["H", 0.3333, 0.5, 0.3365], ["H", 0.5, 0.8333, 0.3365], ["H", 0.5, 0.3333, 0.3365], ["H", 0.6667, 0.6667, 0.3365], ["H", 0.8333, 0.0, 0.3365], ["H", 0.6667, 0.1667, 0.3365], ["H", 0.8333, 0.5, 0.3365], ["H", 0.0, 0.8333, 0.3365], ["H", 0.0, 0.3333, 0.3365], ["Si", 0.0058, 0.5093, 0.999], ["Si", 0.1672, 0.8453, 0.9997], ["Si", 0.9914, 0.999, 0.9988], ["Si", 0.1694, 0.3345, 0.9962], ["Si", 0.3327, 0.6682, 0.9999], ["Si", 0.3386, 0.1695, 0.0009], ["Si", 0.5067, 0.5004, 0.0007], ["Si", 0.6598, 0.8249, 0.001], ["Si", 0.5005, 0.9999, 0.9984], ["Si", 0.6732, 0.3396, 0.0002], ["Si", 0.8402, 0.6731, 0.0015], ["Si", 0.8333, 0.1688, 0.9988], ["C", 0.1688, 0.6744, 0.013], ["C", 0.3374, 0.0034, 0.0136], ["C", 0.1656, 0.1668, 0.0116], ["C", 0.3357, 0.4999, 0.0119], ["C", 0.4982, 0.8339, 0.0136], ["C", 0.5045, 0.3352, 0.0141], ["C", 0.6696, 0.6656, 0.0147], ["C", 0.8275, 0.9994, 0.013], ["C", 0.6673, 0.1688, 0.0124], ["C", 0.8383, 0.5043, 0.0138], ["C", 0.0009, 0.8398, 0.0141], ["C", 0.0035, 0.3371, 0.0113], ["Si", 0.1669, 0.6682, 0.0539], ["Si", 0.3342, 0.0002, 0.0542], ["Si", 0.166, 0.1668, 0.0533], ["Si", 0.3332, 0.4994, 0.0535], ["Si", 0.4994, 0.8337, 0.0541], ["Si", 0.5009, 0.3336, 0.0546], ["Si", 0.6671, 0.6663, 0.0548], ["Si", 0.8323, 0.0001, 0.0539], ["Si", 0.6666, 0.1667, 0.0537], ["Si", 0.8344, 0.5006, 0.0543], ["Si", 0.0004, 0.8349, 0.0544], ["Si", 0.001, 0.334, 0.0532], ["C", 0.1667, 0.5, 0.0676], ["C", 0.3333, 0.8333, 0.0676], ["C", 0.1667, 1.0, 0.0676], ["C", 0.3333, 0.3333, 0.0676], ["C", 0.5, 0.6667, 0.0676], ["C", 0.5, 0.1667, 0.0676], ["C", 0.6667, 0.5, 0.0676], ["C", 0.8333, 0.8333, 0.0676], ["C", 0.6667, 1.0, 0.0676], ["C", 0.8333, 0.3333, 0.0676], ["C", 0.0, 0.6667, 0.0676], ["C", 0.0, 0.1667, 0.0676], ["Si", 0.1667, 0.5, 0.1084], ["Si", 0.3333, 0.8333, 0.1084], ["Si", 0.1667, 1.0, 0.1084], ["Si", 0.3333, 0.3333, 0.1084], ["Si", 0.5, 0.6667, 0.1084], ["Si", 0.5, 0.1667, 0.1084], ["Si", 0.6667, 0.5, 0.1084], ["Si", 0.8333, 0.8333, 0.1084], ["Si", 0.6667, 1.0, 0.1084], ["Si", 0.8333, 0.3333, 0.1084], ["Si", 0.0, 0.6667, 0.1084], ["Si", 0.0, 0.1667, 0.1084], ["C", 0.1667, 0.6667, 0.122], ["C", 0.3333, 0.0, 0.122], ["C", 0.1667, 0.1667, 0.122], ["C", 0.3333, 0.5, 0.122], ["C", 0.5, 0.8333, 0.122], ["C", 0.5, 0.3333, 0.122], ["C", 0.6667, 0.6667, 0.122], ["C", 0.8333, 0.0, 0.122], ["C", 0.6667, 0.1667, 0.122], ["C", 0.8333, 0.5, 0.122], ["C", 0.0, 0.8333, 0.122], ["C", 0.0, 0.3333, 0.122], ["Si", 0.1667, 0.6667, 0.1626], ["Si", 0.3333, 0.0, 0.1626], ["Si", 0.1667, 0.1667, 0.1626], ["Si", 0.3333, 0.5, 0.1626], ["Si", 0.5, 0.8333, 0.1626], ["Si", 0.5, 0.3333, 0.1626], ["Si", 0.6667, 0.6667, 0.1626], ["Si", 0.8333, 0.0, 0.1626], ["Si", 0.6667, 0.1667, 0.1626], ["Si", 0.8333, 0.5, 0.1626], ["Si", 0.0, 0.8333, 0.1626], ["Si", 0.0, 0.3333, 0.1626], ["C", 1.0, 0.5, 0.176], ["C", 0.1667, 0.8333, 0.176], ["C", 0.0, 0.0, 0.176], ["C", 0.1667, 0.3333, 0.176], ["C", 0.3333, 0.6667, 0.176], ["C", 0.3333, 0.1667, 0.176], ["C", 0.5, 0.5, 0.176], ["C", 0.6667, 0.8333, 0.176], ["C", 0.5, 1.0, 0.176], ["C", 0.6667, 0.3333, 0.176], ["C", 0.8333, 0.6667, 0.176], ["C", 0.8333, 0.1667, 0.176], ["Si", 1.0, 0.5, 0.2168], ["Si", 0.1667, 0.8333, 0.2168], ["Si", 0.0, 0.0, 0.2168], ["Si", 0.1667, 0.3333, 0.2168], ["Si", 0.3333, 0.6667, 0.2168], ["Si", 0.3333, 0.1667, 0.2168], ["Si", 0.5, 0.5, 0.2168], ["Si", 0.6667, 0.8333, 0.2168], ["Si", 0.5, 1.0, 0.2168], ["Si", 0.6667, 0.3333, 0.2168], ["Si", 0.8333, 0.6667, 0.2168], ["Si", 0.8333, 0.1667, 0.2168], ["C", 0.1667, 0.6667, 0.2304], ["C", 0.3333, 0.0, 0.2304], ["C", 0.1667, 0.1667, 0.2304], ["C", 0.3333, 0.5, 0.2304], ["C", 0.5, 0.8333, 0.2304], ["C", 0.5, 0.3333, 0.2304], ["C", 0.6667, 0.6667, 0.2304], ["C", 0.8333, 0.0, 0.2304], ["C", 0.6667, 0.1667, 0.2304], ["C", 0.8333, 0.5, 0.2304], ["C", 0.0, 0.8333, 0.2304], ["C", 0.0, 0.3333, 0.2304], ["H", 0.1667, 0.6667, 0.2534], ["H", 0.3333, 0.0, 0.2534], ["H", 0.1667, 0.1667, 0.2534], ["H", 0.3333, 0.5, 0.2534], ["H", 0.5, 0.8333, 0.2534], ["H", 0.5, 0.3333, 0.2534], ["H", 0.6667, 0.6667, 0.2534], ["H", 0.8333, 0.0, 0.2534], ["H", 0.6667, 0.1667, 0.2534], ["H", 0.8333, 0.5, 0.2534], ["H", 0.0, 0.8333, 0.2534], ["H", 0.0, 0.3333, 0.2534], ["O", 0.1031, 0.4184, 0.7455], ["La", 0.8706, 0.3097, 0.7291], ["La", 0.9155, 0.3572, 0.9303], ["O", 0.3988, 0.3285, 0.9102], ["La", 0.6321, 0.4623, 0.7271], ["Hf", 0.3706, 0.8106, 0.808], ["O", 0.3088, 0.9882, 0.6794], ["Hf", 0.7296, 0.1238, 0.7965], ["O", 0.1654, 0.8739, 0.9651], ["O", 0.9301, 0.9062, 0.8401], ["O", 0.6066, 0.6864, 0.7354], ["La", 0.5572, 0.1518, 0.6624], ["O", 0.0775, 0.8213, 0.8038], ["O", 0.8286, 0.1694, 0.9631], ["O", 0.1893, 0.6177, 0.8222], ["O", 0.8359, 0.1639, 0.6277], ["O", 0.6613, 0.6527, 0.9108], ["O", 0.6417, 0.4787, 0.7849], ["O", 0.0079, 0.0066, 0.6265], ["O", 0.6626, 0.3406, 0.626], ["La", 0.0807, 0.7514, 0.7151], ["O", 0.688, 0.3587, 0.9645], ["O", 0.525, 0.7903, 0.8271], ["La", 0.5681, 0.6516, 0.7842], ["O", 0.3397, 0.994, 0.9033], ["O", 0.0459, 0.5735, 0.6819], ["O", 0.3635, 0.4136, 0.7663], ["La", 0.4064, 0.5598, 0.9304], ["O", 0.1757, 0.3414, 0.8406], ["Hf", 0.7083, 0.5464, 0.9405], ["O", 0.2445, 0.214, 0.6768], ["O", 0.3358, 0.6416, 0.6238], ["Hf", 0.1732, 0.52, 0.8603], ["O", 0.7668, 0.4476, 0.9106], ["O", 0.852, 0.6822, 0.966], ["O", 0.9869, 0.4895, 0.6253], ["O", 0.2301, 0.946, 0.7428], ["O", 0.8248, 0.8026, 0.7773], ["La", 0.7424, 0.3665, 0.863], ["La", 0.821, 0.9303, 0.7323], ["La", 0.051, 0.3671, 0.6611], ["O", 0.3364, 0.1688, 0.626], ["O", 0.9751, 0.3714, 0.8745], ["La", 0.3316, 0.5724, 0.7271], ["O", 0.2061, 0.1432, 0.8028], ["O", 0.6513, 0.8184, 0.6247], ["O", 0.3548, 0.1775, 0.9658], ["O", 0.5282, 0.4963, 0.9649], ["O", 0.6348, 0.7891, 0.9667], ["O", 0.297, 0.5238, 0.6784], ["La", 0.5194, 0.9563, 0.8729], ["O", 0.9067, 0.1034, 0.8059], ["O", 0.4915, 0.985, 0.6252], ["La", 0.2541, 0.7842, 0.9323], ["O", 0.1378, 0.1409, 0.8837], ["O", 0.8259, 0.3256, 0.7858], ["La", 0.138, 0.323, 0.7882], ["O", 0.1693, 0.851, 0.6276], ["La", 0.7088, 0.9514, 0.9332], ["La", 0.4118, 0.4374, 0.6501], ["O", 0.7458, 0.93, 0.881], ["Hf", 0.3231, 0.3163, 0.8701], ["La", 0.7025, 0.7219, 0.8627], ["Hf", 0.1678, 0.0214, 0.6557], ["La", 0.4473, 0.2363, 0.7952], ["O", 0.8465, 0.6005, 0.8456], ["La", 0.1053, 0.8245, 0.8545], ["O", 0.6061, 0.5073, 0.68], ["O", 0.5048, 0.0276, 0.7903], ["La", 0.9351, 0.1292, 0.8577], ["O", 0.8783, 0.5621, 0.7401], ["O", 0.4742, 0.8009, 0.9116], ["O", 0.7272, 0.3308, 0.6938], ["O", 0.3049, 0.7617, 0.713], ["O", 0.3372, 0.9213, 0.8396], ["O", 0.5834, 0.9606, 0.6832], ["O", 0.5004, 0.9959, 0.9627], ["La", 0.8884, 0.5848, 0.791], ["O", 0.4762, 0.2196, 0.7418], ["La", 0.5161, 0.1834, 0.9303], ["La", 0.2345, 0.1446, 0.7259], ["O", 0.6895, 0.1545, 0.9037], ["La", 0.832, 0.5381, 0.6579], ["La", 0.1658, 0.1144, 0.9358], ["O", 0.9134, 0.1641, 0.6954], ["La", 0.3354, 0.7788, 0.6609], ["O", 0.0136, 0.526, 0.9636], ["O", 0.825, 0.6789, 0.6238], ["O", 0.0311, 0.0741, 0.7564], ["O", 0.7084, 0.1493, 0.8395], ["O", 0.1756, 0.3313, 0.9602], ["O", 0.325, 0.6617, 0.9648], ["Hf", 0.0039, 0.9618, 0.7976], ["O", 0.3994, 0.7429, 0.7695], ["O", 0.1773, 0.3353, 0.6242], ["O", 0.1599, 0.669, 0.8846], ["O", 0.0083, 0.9156, 0.6884], ["La", 0.7922, 0.9693, 0.6588], ["O", 0.969, 0.9965, 0.9637], ["La", 0.4616, 0.9721, 0.7369], ["O", 0.3486, 0.5193, 0.8784], ["O", 0.726, 0.0632, 0.7528], ["O", 0.487, 0.3248, 0.8472]]}, "structure_after_r2scan": {"lattice_angstrom": [[9.228, 5.328, 0.0], [-9.228, 5.328, 0.0], [0.0, 0.0, 46.455]], "sites_fractional": [["Si", 0.998, 0.4997, 0.5901], ["Si", 0.1652, 0.8337, 0.5917], ["Si", 0.9997, 0.9993, 0.5913], ["Si", 0.1651, 0.3299, 0.5897], ["Si", 0.3297, 0.6644, 0.5898], ["Si", 0.3289, 0.1616, 0.5903], ["Si", 0.4993, 0.5016, 0.5802], ["Si", 0.6585, 0.8313, 0.5915], ["Si", 0.4987, 0.0006, 0.5913], ["Si", 0.6684, 0.3391, 0.5915], ["Si", 0.8316, 0.6695, 0.5896], ["Si", 0.8327, 0.1687, 0.5923], ["C", 0.1644, 0.6671, 0.5769], ["C", 0.3322, 0.9989, 0.5768], ["C", 0.1649, 0.1645, 0.5764], ["C", 0.3305, 0.4983, 0.5753], ["C", 0.4964, 0.8331, 0.5766], ["C", 0.4977, 0.3318, 0.577], ["C", 0.6654, 0.6694, 0.5756], ["C", 0.8308, 0.9992, 0.5785], ["C", 0.6666, 0.1697, 0.578], ["C", 0.8323, 0.5021, 0.5765], ["C", 0.9997, 0.8344, 0.5768], ["C", 0.9992, 0.3327, 0.577], ["Si", 0.1662, 0.6677, 0.5362], ["Si", 0.3324, 0.9989, 0.5362], ["Si", 0.1655, 0.1652, 0.536], ["Si", 0.3321, 0.4997, 0.5345], ["Si", 0.4994, 0.8341, 0.5362], ["Si", 0.4995, 0.3319, 0.535], ["Si", 0.6673, 0.6684, 0.5346], ["Si", 0.8328, 0.0002, 0.5369], ["Si", 0.6674, 0.1674, 0.5367], ["Si", 0.8338, 0.5002, 0.536], ["Si", 0.0008, 0.8337, 0.5362], ["Si", 0.9992, 0.3324, 0.5362], ["C", 0.1667, 0.5, 0.5223], ["C", 0.3333, 0.8333, 0.5223], ["C", 0.1667, 1.0, 0.5223], ["C", 0.3333, 0.3333, 0.5223], ["C", 0.5, 0.6667, 0.5223], ["C", 0.5, 0.1667, 0.5223], ["C", 0.6667, 0.5, 0.5223], ["C", 0.8333, 0.8333, 0.5223], ["C", 0.6667, 1.0, 0.5223], ["C", 0.8333, 0.3333, 0.5223], ["C", 0.0, 0.6667, 0.5223], ["C", 0.0, 0.1667, 0.5223], ["Si", 0.1667, 0.5, 0.4815], ["Si", 0.3333, 0.8333, 0.4815], ["Si", 0.1667, 1.0, 0.4815], ["Si", 0.3333, 0.3333, 0.4815], ["Si", 0.5, 0.6667, 0.4815], ["Si", 0.5, 0.1667, 0.4815], ["Si", 0.6667, 0.5, 0.4815], ["Si", 0.8333, 0.8333, 0.4815], ["Si", 0.6667, 1.0, 0.4815], ["Si", 0.8333, 0.3333, 0.4815], ["Si", 0.0, 0.6667, 0.4815], ["Si", 0.0, 0.1667, 0.4815], ["C", 0.1667, 0.6667, 0.4679], ["C", 0.3333, 0.0, 0.4679], ["C", 0.1667, 0.1667, 0.4679], ["C", 0.3333, 0.5, 0.4679], ["C", 0.5, 0.8333, 0.4679], ["C", 0.5, 0.3333, 0.4679], ["C", 0.6667, 0.6667, 0.4679], ["C", 0.8333, 0.0, 0.4679], ["C", 0.6667, 0.1667, 0.4679], ["C", 0.8333, 0.5, 0.4679], ["C", 0.0, 0.8333, 0.4679], ["C", 0.0, 0.3333, 0.4679], ["Si", 0.1667, 0.6667, 0.4273], ["Si", 0.3333, 0.0, 0.4273], ["Si", 0.1667, 0.1667, 0.4273], ["Si", 0.3333, 0.5, 0.4273], ["Si", 0.5, 0.8333, 0.4273], ["Si", 0.5, 0.3333, 0.4273], ["Si", 0.6667, 0.6667, 0.4273], ["Si", 0.8333, 0.0, 0.4273], ["Si", 0.6667, 0.1667, 0.4273], ["Si", 0.8333, 0.5, 0.4273], ["Si", 0.0, 0.8333, 0.4273], ["Si", 0.0, 0.3333, 0.4273], ["C", 1.0, 0.5, 0.4139], ["C", 0.1667, 0.8333, 0.4139], ["C", 0.0, 0.0, 0.4139], ["C", 0.1667, 0.3333, 0.4139], ["C", 0.3333, 0.6667, 0.4139], ["C", 0.3333, 0.1667, 0.4139], ["C", 0.5, 0.5, 0.4139], ["C", 0.6667, 0.8333, 0.4139], ["C", 0.5, 1.0, 0.4139], ["C", 0.6667, 0.3333, 0.4139], ["C", 0.8333, 0.6667, 0.4139], ["C", 0.8333, 0.1667, 0.4139], ["Si", 1.0, 0.5, 0.3731], ["Si", 0.1667, 0.8333, 0.3731], ["Si", 0.0, 0.0, 0.3731], ["Si", 0.1667, 0.3333, 0.3731], ["Si", 0.3333, 0.6667, 0.3731], ["Si", 0.3333, 0.1667, 0.3731], ["Si", 0.5, 0.5, 0.3731], ["Si", 0.6667, 0.8333, 0.3731], ["Si", 0.5, 1.0, 0.3731], ["Si", 0.6667, 0.3333, 0.3731], ["Si", 0.8333, 0.6667, 0.3731], ["Si", 0.8333, 0.1667, 0.3731], ["C", 0.1667, 0.6667, 0.3595], ["C", 0.3333, 0.0, 0.3595], ["C", 0.1667, 0.1667, 0.3595], ["C", 0.3333, 0.5, 0.3595], ["C", 0.5, 0.8333, 0.3595], ["C", 0.5, 0.3333, 0.3595], ["C", 0.6667, 0.6667, 0.3595], ["C", 0.8333, 0.0, 0.3595], ["C", 0.6667, 0.1667, 0.3595], ["C", 0.8333, 0.5, 0.3595], ["C", 0.0, 0.8333, 0.3595], ["C", 0.0, 0.3333, 0.3595], ["H", 0.1667, 0.6667, 0.3365], ["H", 0.3333, 0.0, 0.3365], ["H", 0.1667, 0.1667, 0.3365], ["H", 0.3333, 0.5, 0.3365], ["H", 0.5, 0.8333, 0.3365], ["H", 0.5, 0.3333, 0.3365], ["H", 0.6667, 0.6667, 0.3365], ["H", 0.8333, 0.0, 0.3365], ["H", 0.6667, 0.1667, 0.3365], ["H", 0.8333, 0.5, 0.3365], ["H", 0.0, 0.8333, 0.3365], ["H", 0.0, 0.3333, 0.3365], ["Si", 0.0041, 0.5064, 0.9994], ["Si", 0.1655, 0.8417, 0.0], ["Si", 0.9932, 0.9968, 0.9988], ["Si", 0.1671, 0.3317, 0.996], ["Si", 0.3329, 0.665, 0.0003], ["Si", 0.3408, 0.1685, 0.0007], ["Si", 0.5067, 0.4994, 0.0002], ["Si", 0.6598, 0.8248, 0.0011], ["Si", 0.4966, 0.9953, 1.0], ["Si", 0.6703, 0.3357, 0.0006], ["Si", 0.8359, 0.6679, 0.0009], ["Si", 0.8308, 0.1659, 0.9991], ["C", 0.1686, 0.6719, 0.013], ["C", 0.3347, 0.0009, 0.0143], ["C", 0.1666, 0.1652, 0.0111], ["C", 0.3344, 0.4968, 0.0118], ["C", 0.4977, 0.8309, 0.0141], ["C", 0.5038, 0.3344, 0.0143], ["C", 0.6685, 0.665, 0.0145], ["C", 0.8289, 0.9982, 0.0127], ["C", 0.6653, 0.1656, 0.0128], ["C", 0.8363, 0.5012, 0.0138], ["C", 0.9982, 0.8353, 0.0138], ["C", 0.0015, 0.3343, 0.0114], ["Si", 0.167, 0.6679, 0.0538], ["Si", 0.3336, 0.9999, 0.0544], ["Si", 0.1664, 0.1664, 0.0531], ["Si", 0.3331, 0.4987, 0.0534], ["Si", 0.4993, 0.8329, 0.0544], ["Si", 0.5008, 0.3336, 0.0545], ["Si", 0.6669, 0.6661, 0.0546], ["Si", 0.8325, 0.9996, 0.0538], ["Si", 0.6663, 0.1663, 0.0538], ["Si", 0.8339, 0.5001, 0.0542], ["Si", 0.9995, 0.8338, 0.0542], ["Si", 0.0006, 0.3335, 0.0532], ["C", 0.1667, 0.5, 0.0676], ["C", 0.3333, 0.8333, 0.0676], ["C", 0.1667, 1.0, 0.0676], ["C", 0.3333, 0.3333, 0.0676], ["C", 0.5, 0.6667, 0.0676], ["C", 0.5, 0.1667, 0.0676], ["C", 0.6667, 0.5, 0.0676], ["C", 0.8333, 0.8333, 0.0676], ["C", 0.6667, 1.0, 0.0676], ["C", 0.8333, 0.3333, 0.0676], ["C", 0.0, 0.6667, 0.0676], ["C", 0.0, 0.1667, 0.0676], ["Si", 0.1667, 0.5, 0.1084], ["Si", 0.3333, 0.8333, 0.1084], ["Si", 0.1667, 1.0, 0.1084], ["Si", 0.3333, 0.3333, 0.1084], ["Si", 0.5, 0.6667, 0.1084], ["Si", 0.5, 0.1667, 0.1084], ["Si", 0.6667, 0.5, 0.1084], ["Si", 0.8333, 0.8333, 0.1084], ["Si", 0.6667, 1.0, 0.1084], ["Si", 0.8333, 0.3333, 0.1084], ["Si", 0.0, 0.6667, 0.1084], ["Si", 0.0, 0.1667, 0.1084], ["C", 0.1667, 0.6667, 0.122], ["C", 0.3333, 0.0, 0.122], ["C", 0.1667, 0.1667, 0.122], ["C", 0.3333, 0.5, 0.122], ["C", 0.5, 0.8333, 0.122], ["C", 0.5, 0.3333, 0.122], ["C", 0.6667, 0.6667, 0.122], ["C", 0.8333, 0.0, 0.122], ["C", 0.6667, 0.1667, 0.122], ["C", 0.8333, 0.5, 0.122], ["C", 0.0, 0.8333, 0.122], ["C", 0.0, 0.3333, 0.122], ["Si", 0.1667, 0.6667, 0.1626], ["Si", 0.3333, 0.0, 0.1626], ["Si", 0.1667, 0.1667, 0.1626], ["Si", 0.3333, 0.5, 0.1626], ["Si", 0.5, 0.8333, 0.1626], ["Si", 0.5, 0.3333, 0.1626], ["Si", 0.6667, 0.6667, 0.1626], ["Si", 0.8333, 0.0, 0.1626], ["Si", 0.6667, 0.1667, 0.1626], ["Si", 0.8333, 0.5, 0.1626], ["Si", 0.0, 0.8333, 0.1626], ["Si", 0.0, 0.3333, 0.1626], ["C", 1.0, 0.5, 0.176], ["C", 0.1667, 0.8333, 0.176], ["C", 0.0, 0.0, 0.176], ["C", 0.1667, 0.3333, 0.176], ["C", 0.3333, 0.6667, 0.176], ["C", 0.3333, 0.1667, 0.176], ["C", 0.5, 0.5, 0.176], ["C", 0.6667, 0.8333, 0.176], ["C", 0.5, 1.0, 0.176], ["C", 0.6667, 0.3333, 0.176], ["C", 0.8333, 0.6667, 0.176], ["C", 0.8333, 0.1667, 0.176], ["Si", 1.0, 0.5, 0.2168], ["Si", 0.1667, 0.8333, 0.2168], ["Si", 0.0, 0.0, 0.2168], ["Si", 0.1667, 0.3333, 0.2168], ["Si", 0.3333, 0.6667, 0.2168], ["Si", 0.3333, 0.1667, 0.2168], ["Si", 0.5, 0.5, 0.2168], ["Si", 0.6667, 0.8333, 0.2168], ["Si", 0.5, 1.0, 0.2168], ["Si", 0.6667, 0.3333, 0.2168], ["Si", 0.8333, 0.6667, 0.2168], ["Si", 0.8333, 0.1667, 0.2168], ["C", 0.1667, 0.6667, 0.2304], ["C", 0.3333, 0.0, 0.2304], ["C", 0.1667, 0.1667, 0.2304], ["C", 0.3333, 0.5, 0.2304], ["C", 0.5, 0.8333, 0.2304], ["C", 0.5, 0.3333, 0.2304], ["C", 0.6667, 0.6667, 0.2304], ["C", 0.8333, 0.0, 0.2304], ["C", 0.6667, 0.1667, 0.2304], ["C", 0.8333, 0.5, 0.2304], ["C", 0.0, 0.8333, 0.2304], ["C", 0.0, 0.3333, 0.2304], ["H", 0.1667, 0.6667, 0.2534], ["H", 0.3333, 0.0, 0.2534], ["H", 0.1667, 0.1667, 0.2534], ["H", 0.3333, 0.5, 0.2534], ["H", 0.5, 0.8333, 0.2534], ["H", 0.5, 0.3333, 0.2534], ["H", 0.6667, 0.6667, 0.2534], ["H", 0.8333, 0.0, 0.2534], ["H", 0.6667, 0.1667, 0.2534], ["H", 0.8333, 0.5, 0.2534], ["H", 0.0, 0.8333, 0.2534], ["H", 0.0, 0.3333, 0.2534], ["O", 0.1435, 0.4156, 0.7441], ["La", 0.9042, 0.3075, 0.7299], ["La", 0.9596, 0.3552, 0.9321], ["O", 0.4903, 0.3589, 0.91], ["La", 0.6821, 0.4721, 0.7287], ["Hf", 0.417, 0.8154, 0.8077], ["O", 0.3257, 0.9938, 0.6803], ["Hf", 0.7843, 0.1264, 0.7965], ["O", 0.1634, 0.8686, 0.9654], ["O", 0.0021, 0.9197, 0.84], ["O", 0.659, 0.6948, 0.7334], ["La", 0.5982, 0.1843, 0.6635], ["O", 0.1402, 0.8248, 0.8023], ["O", 0.8235, 0.1629, 0.9633], ["O", 0.2328, 0.6356, 0.8247], ["O", 0.8368, 0.1725, 0.628], ["O", 0.7005, 0.6703, 0.9112], ["O", 0.6868, 0.4887, 0.7861], ["O", 0.0113, 0.0035, 0.6269], ["O", 0.662, 0.3559, 0.6264], ["La", 0.1377, 0.7665, 0.718], ["O", 0.6802, 0.3473, 0.9648], ["O", 0.574, 0.7939, 0.8262], ["La", 0.6338, 0.6776, 0.7825], ["O", 0.3118, 0.993, 0.9079], ["O", 0.1099, 0.6263, 0.6777], ["O", 0.4122, 0.3889, 0.7577], ["La", 0.4474, 0.5958, 0.9308], ["O", 0.2351, 0.3584, 0.8384], ["Hf", 0.7091, 0.5233, 0.9382], ["O", 0.235, 0.1946, 0.6769], ["O", 0.3205, 0.6387, 0.6239], ["Hf", 0.2203, 0.5232, 0.8603], ["O", 0.8169, 0.459, 0.9116], ["O", 0.8382, 0.6649, 0.9656], ["O", 0.9886, 0.4937, 0.6251], ["O", 0.3026, 0.9681, 0.7434], ["O", 0.8851, 0.8092, 0.7779], ["La", 0.7884, 0.3664, 0.8656], ["La", 0.8966, 0.9512, 0.7294], ["La", 0.0755, 0.3939, 0.6612], ["O", 0.3308, 0.1619, 0.6256], ["O", 0.0255, 0.3732, 0.8752], ["La", 0.3766, 0.5677, 0.7254], ["O", 0.2679, 0.1497, 0.804], ["O", 0.6441, 0.819, 0.6262], ["O", 0.3668, 0.1781, 0.9657], ["O", 0.5318, 0.4989, 0.9649], ["O", 0.6372, 0.7961, 0.9664], ["O", 0.3221, 0.5151, 0.6777], ["La", 0.5879, 0.958, 0.8708], ["O", 0.9676, 0.1123, 0.8043], ["O", 0.4996, 0.0009, 0.6262], ["La", 0.2645, 0.7866, 0.9338], ["O", 0.1954, 0.1828, 0.887], ["O", 0.8661, 0.3268, 0.7863], ["La", 0.1957, 0.3185, 0.7852], ["O", 0.1658, 0.8424, 0.6272], ["La", 0.7626, 0.9514, 0.9336], ["La", 0.4113, 0.3997, 0.65], ["O", 0.8091, 0.9396, 0.881], ["Hf", 0.3877, 0.337, 0.8724], ["La", 0.7646, 0.7258, 0.8633], ["Hf", 0.1727, 0.0061, 0.6558], ["La", 0.5057, 0.2387, 0.7955], ["O", 0.8977, 0.6078, 0.8467], ["La", 0.1653, 0.8269, 0.8554], ["O", 0.5545, 0.3976, 0.6862], ["O", 0.5583, 0.029, 0.7909], ["La", 0.9997, 0.1414, 0.856], ["O", 0.9307, 0.5659, 0.7414], ["O", 0.5177, 0.8317, 0.9133], ["O", 0.8201, 0.3645, 0.6867], ["O", 0.3534, 0.7628, 0.7134], ["O", 0.4, 0.9322, 0.841], ["O", 0.6143, 0.9876, 0.6842], ["O", 0.4869, 0.9839, 0.9647], ["La", 0.9372, 0.5876, 0.7923], ["O", 0.573, 0.227, 0.7389], ["La", 0.5391, 0.1599, 0.9314], ["La", 0.3211, 0.1696, 0.7227], ["O", 0.7248, 0.1607, 0.902], ["La", 0.888, 0.5827, 0.6578], ["La", 0.1846, 0.101, 0.9359], ["O", 0.9366, 0.1493, 0.698], ["La", 0.3728, 0.796, 0.6605], ["O", 0.015, 0.523, 0.9641], ["O", 0.817, 0.6768, 0.6239], ["O", 0.1043, 0.0818, 0.7554], ["O", 0.769, 0.1529, 0.8396], ["O", 0.1633, 0.3258, 0.96], ["O", 0.3293, 0.6581, 0.965], ["Hf", 0.0703, 0.9667, 0.7969], ["O", 0.4427, 0.7327, 0.7705], ["O", 0.18, 0.334, 0.6245], ["O", 0.2076, 0.6693, 0.8864], ["O", 0.0103, 0.8749, 0.6864], ["La", 0.8093, 0.9852, 0.6574], ["O", 0.9752, 0.9936, 0.9632], ["La", 0.5228, 0.9728, 0.7361], ["O", 0.3978, 0.5311, 0.8796], ["O", 0.7804, 0.0599, 0.7541], ["O", 0.5398, 0.3317, 0.847]]}, "definitions": "The barrier for holes is the channel's valence edge less the insulator's, and that for electrons is the insulator's conduction edge less the channel's. By our own rule, the glass's valence edge passes over one filled level for every 20 anions, which in oxides usually puts it 0.2 to 0.7 eV under the highest, and with nitrogen can put it further. Its conduction edge passes over up to as many empty levels that are spread over fewer than ten atoms.", "run_times": ["r²SCAN and HSE06 on the channel's crystal (8 atoms): 8 s on 16 vCPUs (Intel Xeon).", "melt, quench and vibrations of the glass with PET-MAD, 6 runs (91 atoms): 1,328 to 1,493 s each on 4 vCPUs (AMD EPYC).", "r²SCAN relaxation of the glass in the DFT code, 6 runs (91 atoms): 168 to 348 s each on 16 vCPUs (AMD EPYC, Intel Xeon).", "levels of the glass in the DFT code, once with HSE06 and twice with dielectric-dependent PBE0, 6 runs (91 atoms): 283 to 843 s each on 16 vCPUs (AMD EPYC, Intel Xeon).", "melt and quench of the insulator on the channel with PET-MAD, 10 runs (271 atoms): 712 to 1,707 s each on 16 vCPUs (AMD EPYC, Intel Xeon).", "r²SCAN relaxation of the stack in the DFT code, 10 runs (367 atoms): 239 to 702 s each on 16 vCPUs (AMD EPYC, Intel Xeon)."]}